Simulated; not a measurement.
{"formula": "Mg3Hf2TaN6", "space_group": "C2/m", "property": "plasma frequency and Fermi velocity", "method": {"name": "r²SCAN", "program": "The DFT code and BoltzTraP2 26.3.1", "known_error": "In our tests on 28 metals, its plasma frequencies missed the measured ones by 13% in the median and were mostly too high, most of all in the magnets Fe and FeSn, at 1.7 and 2.6 times the measured."}, "notes": ["BoltzTraP2 interpolated the bands from 457 irreducible k-points. The sums over the Fermi surface are at 300 K, without spin–orbit coupling. The plasma frequency is Drude's, unscreened. All electrons are taken to have one mean free path λ, which isn't calculated. Correlations that make electrons heavier are left out."], "structure": {"cell": {"a": 13.662, "b": 3.132, "c": 6.279, "beta": 103.21}, "sites": [["Mg", "2a", 0, 0, 0], ["Mg", "4i", 0.334, 0, 0.6681], ["Hf", "4i", 0.334, 0, 0.1673], ["Ta", "2c", 0, 0, 0.5], ["N", "4i", 0.1609, 0, 0.5829], ["N", "4i", 0.1681, 0, 0.0777], ["N", "4i", 0.4993, 0, 0.261]], "relaxed_in": "r²SCAN", "starting_structure": "a calculated one from the Alexandria database"}, "values": {"plasma_frequency_eV": 3.39, "rms_fermi_velocity_1e5_m_per_s": 5.63, "resistivity_times_mean_free_path_1e-16_ohm_m2": 25.1, "lowest_plasma_frequency_eV": 2.45, "highest_plasma_frequency_eV": 4.28, "resistivity_times_mean_free_path_along_best_axis_1e-16_ohm_m2": 16.3, "resistivity_times_mean_free_path_along_worst_axis_1e-16_ohm_m2": 44.8}, "ground_state": {"method": "r²SCAN", "program": "dft", "energy_above_hull_meV_per_atom": 50, "magnetic_order": "none"}, "notes_on_the_results": {"notes": ["The plasma frequency is 4.28 eV along b, 3.20 at 27° from [101] and 2.45 at 15° from [10−1], with a root mean square of 3.39. On their own k-mesh, these sums have 0.15 states per eV and atom at the Fermi level.", "The resistivity times λ is 16.3 × 10⁻¹⁶ Ω m² along b, 27.6 at 27° from [101] and 44.8 at 15° from [10−1], with a harmonic mean of 25.1.", "The remaining notes are on the crystal's structure and ground state.", "The ground state's Fermi level lies about 1.1 eV above a gap of about 1.0 eV, with 1 electron between them for every 12 atoms."]}, "run_times": {"this_property": ["r²SCAN single point with band energies, 3 runs (12 atoms, 405 k-points): from 12 s (bands at 180 k-points) to 13 s (bands at 320 k-points) on 16 vCPUs (AMD EPYC), summing to 37 s.", "BoltzTraP2, band interpolation and Boltzmann transport, 2 runs (12 atoms, 2 bands): 5 s (180 irreducible k-points) and 6 s (457 irreducible k-points) on 4 vCPUs (AMD EPYC).", "Together these used 11 vCPU-minutes."]}}